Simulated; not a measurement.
{"formula": "ScAs", "space_group": "Fm-3m", "property": "surface energy and work function", "of": {"face": "(1 1 0)", "termination": "half a plane of ScAs, with ScAs at 1.94 Å beneath it as cut"}, "method": {"name": "r²SCAN on a slab", "program": "dft", "known_error": "In our r²SCAN tests, work functions were 0.2 eV too low on average and up to 0.7 (37 faces of 16 crystals), and five elements' mean surface energies within 21% of measurement; compounds' are untested."}, "notes": ["The surface stress is rough: in our test on one face of a metal, it went from 0.8 to 1.9 N/m with the mesh and the thickness.", "The cut leaves half of one plane on each side, and a face that ends in a whole plane can have very different values.", "The cut breaks 18.9 Sc–As (2.74 Å) bonds per nm², for the two new faces together.", "The slab is bare and stoichiometric. A learned potential (PET-OMat) chose its cut and starting positions, from which r²SCAN relaxed it. A reconstruction may have been missed, and no other thickness was tried."], "values": {"surface_energy_J_per_m2": 1.16, "work_function_eV": 4.36, "tensile_surface_stress_averaged_over_directions_N_per_m": 0.8, "outer_atoms_move_out_from_slab_middle_A": {"Sc": -0.28, "As": 0.02}}, "structure": {"cell": {"a": 5.475}, "sites": [["Sc", "4a", 0, 0, 0], ["As", "4b", 0.5, 0.5, 0.5]], "relaxed_in": "r²SCAN", "starting_structure": "a measured one from the Crystallography Open Database", "slab": {"atoms": 32, "thickness_A": 15.5, "surface_cell": {"a": 5.47, "b": 7.74, "gamma": 90.0}}}, "ground_state": {"method": "r²SCAN", "program": "dft", "energy_above_hull_meV_per_atom": 0, "magnetic_order": "none"}, "notes_on_the_results": {"notes": ["Another cut of this face gives 1.48 J/m²."]}, "run_times": {"this_property": ["The learned potential PET-OMat, first guess at the structure, which DFT may not use (2 atoms): 7 s on 4 vCPUs (Intel Xeon).", "The learned potential PET-OMat, screening and relaxations of candidate slabs, 3 runs (at most 112 atoms): from 22 s (1 face) to 32 s (7 faces) on 16 vCPUs (AMD EPYC), summing to 78 s.", "r²SCAN relaxation in a fixed cell (12 atoms, 100 k-points, cell with vacuum, 4 steps): 27 s on 4 vCPUs (Intel Xeon Platinum 8488C).", "r²SCAN relaxation in a fixed cell, 4 runs (cell with vacuum): from 19 s (20 atoms, 60 k-points, 4 steps) to 29 s (32 atoms, 35 k-points, 5 steps) on 16 vCPUs (AMD EPYC), summing to 92 s.", "r²SCAN single point, 5 runs (cell with vacuum): from 10 s (12 atoms, 196 k-points) to 28 s (32 atoms, 70 k-points) on 16 vCPUs, summing to 1.7 min.", "r²SCAN single point, 4 runs: from 23 s (2 atoms, 4,704 k-points) to 48 s (4 atoms, 2,380 k-points) on 4 vCPUs, summing to 2.3 min.", "Together these used 84 vCPU-minutes.", "These runs were for 5 cuts of its faces together."]}}